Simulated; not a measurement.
{"formula": "CuMg(SeO4)2", "space_group": "P2_1/c", "property": "band gap and magnetic moments under pressure", "method": {"name": "r²SCAN, from cells of slightly less and more volume with the shape and atoms relaxed, at 0 K", "program": "dft", "known_error": "In our tests of r²SCAN on nine mostly stiff crystals without moments, the gap's dE/d ln V was on average 1.0 eV from the measured one and its dE/dP 7 meV per GPa, though a soft crystal's error per GPa can be many times that, and those tests say nothing of a magnet's slopes."}, "notes": ["The remaining notes are on the crystal's structure and ground state.", "r²SCAN can choose the wrong magnetic order, or give one to a crystal that really has none."], "caution": "Some of these results are doubtful; see the notes after them.", "values": {"gap_slope_with_pressure_meV_per_GPa": null, "gap_slope_with_log_volume_eV": null, "least_direct_gap_slope_with_log_volume_eV": null, "log_moment_slope_with_log_volume": -0.01, "hydrostatic_bulk_modulus_GPa": 51.8}, "structure": {"cell": {"a": 5.024, "b": 8.845, "c": 8.061, "beta": 122.52}, "sites": [["Cu", "2a", 0, 0, 0], ["Mg", "2d", 0.5, 0, 0.5], ["Se", "4e", 0.1857, 0.1834, 0.7257], ["O", "4e", 0.1515, 0.6352, 0.9676], ["O", "4e", 0.1784, 0.127, 0.2438], ["O", "4e", 0.2455, 0.1211, 0.9357], ["O", "4e", 0.4829, 0.1284, 0.7115]], "relaxed_in": "r²SCAN", "starting_structure": "a guess, made by putting other elements into another crystal's structure, and relaxing or resizing it with learned potentials"}, "ground_state": {"method": "r²SCAN", "program": "dft", "energy_above_hull_meV_per_atom": 0, "band_gap_eV": 1.74, "magnetic_order": "antiferromagnetic"}, "notes_on_the_results": {"notes": ["With 2% less and more volume (steps of 0.02 in ln V), and the shape and atoms relaxed, in the same magnetic order, the pressure changes by +1.09 and −0.98 GPa, which is a bulk modulus of 51.8 GPa. Each 1% of volume changes a by 0.44%, b by 0.05% and c by 0.28%, and the angles too.", "The r²SCAN gap changes by −16 meV when squeezed and by +7 meV when stretched. Those make no single slope. The squeezed side alone gives a dE/d ln V of 0.80 eV and the stretched side 0.34, and neither counts as a result.", "The least direct gap changes by −41 meV when squeezed and by +6 meV when stretched. Those make no single slope. The squeezed side alone gives a dE/d ln V of 2.04 eV and the stretched side 0.31, and neither counts as a result.", "The integral of the spin density's size, which is 0.09 μB per atom, changes by +0.02% when squeezed and by −0.02% when stretched, so d ln m/d ln V is −0.01.", "The remaining notes are on the crystal's structure and ground state.", "Without a U, the gap in r²SCAN of a compound with moments on an open d shell can be several times too narrow."]}, "run_times": {"this_property": ["r²SCAN relaxation in a fixed cell, 7 runs (24 atoms, 144 k-points, spin-polarised): from 46 s (4 steps) to 1.8 min (5 steps) on 16 vCPUs, summing to 9.2 min.", "r²SCAN single point with band energies, 3 runs (24 atoms, 144 k-points, bands at 85 k-points, spin-polarised): 44 to 46 s each on 16 vCPUs (AMD EPYC), summing to 2.2 min.", "Together these used 3.1 vCPU-hours."]}}